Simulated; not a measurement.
{"formula": "C3H3MnNaO6", "space_group": "P2_13", "property": "band gap and magnetic moments under pressure", "method": {"name": "r²SCAN+U+rVV10 (U = 1.7 eV on Mn), from cells of slightly less and more volume with the shape and atoms relaxed, at 0 K", "program": "dft", "known_error": "In our tests of r²SCAN on nine mostly stiff crystals without moments, the gap's dE/d ln V was on average 1.0 eV from the measured one and its dE/dP 7 meV per GPa, though a soft crystal's error per GPa can be many times that, and those tests say nothing of a magnet's slopes."}, "notes": ["The remaining notes are on the crystal's structure and ground state.", "In our tests on oxides of divalent Mn or Ni, the gap in r²SCAN with a U was mostly too narrow, by up to 1.8 eV.", "r²SCAN+U+rVV10 can choose the wrong magnetic order, or give one to a crystal that really has none."], "caution": "Some of these results are doubtful; see the notes after them.", "values": {"gap_slope_with_pressure_meV_per_GPa": null, "gap_slope_with_log_volume_eV": null, "least_direct_gap_slope_with_log_volume_eV": null, "log_moment_slope_with_log_volume": 0.01, "hydrostatic_bulk_modulus_GPa": 15.9}, "structure": {"cell": {"a": 9.063}, "sites": [["Na", "4a", 0.0603, 0.0603, 0.0603], ["Mn", "4a", 0.6236, 0.6236, 0.6236], ["H", "12b", -0.0031, 0.9346, 0.7125], ["C", "12b", 0.0203, 0.2096, 0.3896], ["O", "12b", 0.0403, 0.0947, 0.3155], ["O", "12b", 0.0472, 0.8228, 0.1535]], "relaxed_in": "r²SCAN+U+rVV10 (U = 1.7 eV on Mn)", "starting_structure": "a measured one from the Crystallography Open Database"}, "ground_state": {"method": "r²SCAN+U+rVV10", "program": "dft", "energy_above_hull_meV_per_atom": 138, "band_gap_eV": 3.83, "magnetic_order": "antiferromagnetic", "kind_of_order_is_decided_in_this_method": false}, "notes_on_the_results": {"notes": ["With 2% less and more volume (steps of 0.02 in ln V), and the shape and atoms relaxed, in the same magnetic order, the pressure changes by +0.31 and −0.33 GPa, which is a bulk modulus of 15.9 GPa.", "The r²SCAN+U+rVV10 gap changes by −54 meV when squeezed and by +68 meV when stretched. Those make no single slope. The squeezed side alone gives a dE/d ln V of 2.71 eV and the stretched side 3.39, and neither counts as a result.", "The least direct gap changes by −54 meV when squeezed and by +68 meV when stretched. Those make no single slope. The squeezed side alone gives a dE/d ln V of 2.69 eV and the stretched side 3.38, and neither counts as a result.", "The integral of the spin density's size, which is 0.36 μB per atom, changes by −0.03% when squeezed and by +0.02% when stretched, so d ln m/d ln V is 0.01.", "The remaining notes are on the crystal's structure and ground state.", "Its volume ends 7% smaller than in the measured structure from which it began.", "The magnetic order is undecided, since the lowest states are too close to rank with confidence.", "The gap depends on the order: in r²SCAN+U+rVV10 and on the same k-points, another state, with a net moment of 5.0 μB per formula unit, has a gap that is 0.09 eV narrower."]}, "run_times": {"this_property": ["r²SCAN+U+rVV10 relaxation in a fixed cell, 6 runs (56 atoms, 54 k-points, spin-polarised): from 2.1 min (3 steps) to 4.8 min (7 steps) on 16 vCPUs (AMD EPYC), summing to 22 min.", "r²SCAN+U+rVV10 single point with band energies, 3 runs (56 atoms, 54 k-points, bands at 54 k-points, spin-polarised): 2.1 to 2.6 min each on 16 vCPUs (AMD EPYC), summing to 7.0 min.", "Together these used 7.6 vCPU-hours."]}}